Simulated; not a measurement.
{"formula": "BaCa3S4", "space_group": "P6_3/mmc", "property": "band gap", "method": {"name": "HSE06, without phonons or spin–orbit coupling, but for the values that name the coupling", "program": "dft", "known_error": "In our tests on 150 semiconductors to which it gave 1 to 4 eV, HSE06 missed the measured gap by 0.3 eV on average, and was up to about 1 eV too narrow in ionic ones."}, "values": {"band_gap_eV": 3.08, "gap_type": "indirect", "valence_top_at": "Γ", "conduction_bottom_at": "M", "least_direct_gap_eV": 3.88, "least_direct_gap_at": "M", "band_gap_with_spin_orbit_eV": 3.08}, "structure": {"cell": {"a": 4.103, "c": 27.334}, "sites": [["Ba", "2c", "1/3", "2/3", 0.25], ["Ca", "2a", 0, 0, 0], ["Ca", "4f", "1/3", "2/3", 0.6179], ["S", "4e", 0, 0, 0.1765], ["S", "4f", "1/3", "2/3", 0.059]], "relaxed_in": "r²SCAN+rVV10", "starting_structure": "a calculated one from the Alexandria database"}, "ground_state": {"method": "r²SCAN+rVV10", "program": "dft", "energy_above_hull_meV_per_atom": 40, "band_gap_eV": 2.45, "magnetic_order": "none"}, "notes_on_the_results": {"notes": ["Spin–orbit coupling doesn't change the gap in r²SCAN on this structure, and so is taken not to change HSE06's."]}, "run_times": {"this_property": ["HSE06 single point with band energies (16 atoms, 36 k-points, bands at 2 k-points): 31 s on 16 vCPUs (AMD EPYC).", "r²SCAN single point, 2 runs (16 atoms): 12 s (36 k-points) and 22 s (162 k-points) on 4 vCPUs (AMD EPYC).", "r²SCAN single point with band energies (16 atoms, 36 k-points, bands at 33 k-points): 10 s on 16 vCPUs (AMD EPYC).", "r²SCAN single point with band energies (16 atoms, 36 k-points, bands at 8 k-points): 12 s on 4 vCPUs (AMD EPYC).", "r²SCAN+SOC single point with band energies (16 atoms, 36 k-points, with a search for the band edges over many further k-points): 15 s on 16 vCPUs (AMD EPYC).", "Together these used 18 vCPU-minutes.", "Of these, the runs added for a study of the band edges with spin–orbit coupling (methods run: r²SCAN, r²SCAN+SOC) used 9.7 vCPU-minutes.", "A calculation may also rest on runs that weren't added for it."]}}